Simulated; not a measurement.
{"formula": "Cd(XeF2)(BF4)2", "space_group": "P2_1/c", "property": "orbital make-up of the electronic states", "method": {"name": "r²SCAN+rVV10, with Löwdin's projections of the states", "program": "our DFT code", "known_error": "In our tests on 61 crystals, our DFT code and VASP agreed within 0.05 eV on a centre and 1 point on a share nine times in ten, but another choice of orbitals often changes a share by 10 to 60% of itself, and typically moves a centre by 0.1 eV, or by 0.3 for an early metal's d and 0.7 for a metal's p."}, "notes": ["Our DFT code projects the states on free atoms' orbitals, made orthogonal by Löwdin's method, and our own script averages over energy, so counts and shares are approximate.", "A shell's centre is the mean energy of the middle 80% of its filled states, over all its element's atoms, and its marks are the means around their 10% and 90% points. Its count includes its share of the bonds, so a formally empty shell has one too.", "What a shell has below the lowest energy that is counted, as in the 2s bands of N, O and F, is left out, so its count can be short.", "In our tests against measurement (in arXiv:1505.05245 and arXiv:2007.11150), r²SCAN put the d states of Zn and Cd 1.6 to 3.2 eV too high.", "Energies are from the valence-band top, and states are counted down to −12 eV, or −17 for Cd 4d. A shell may have gaps between its marks, so its centre is a mean and needn't be a level. Weight in a distant band can pull a mark far out, and the centre too.", "The shares of the highest filled and the lowest empty state are means over any states that are degenerate with them. Those within 0.3 eV can differ, since a flatter band nearby can outweigh that state.", "The rest of the states lies in shells that aren't named, such as most elements' outer s, or in no orbital, as between the atoms. Most metals' empty p shells aren't projected on, so their neighbours' counts and shares take in part of that weight.", "These states are calculated without spin–orbit coupling, which would split Xe 5p.", "The remaining notes are on the crystal's structure and ground state.", "The gap of a halide in r²SCAN+rVV10 is typically 25 to 35% too narrow, by our tests.", "With spin–orbit coupling a gap in r²SCAN+rVV10 is usually too narrow, so it needn't be nearer the real one than the gap without."], "caution": "The crystal's structure or ground state is in some doubt; see the notes after the results.", "structure": {"cell": {"a": 10.478, "b": 9.035, "c": 8.573, "beta": 110.16}, "sites": [["Cd", "4e", 0.1375, 0.0358, 0.3445], ["B", "4e", 0.0776, 0.7209, 0.5233], ["B", "4e", 0.2102, 0.0996, 0.7865], ["Xe", "4e", 0.4517, 0.7083, 0.8484], ["F", "4e", 0.0334, 0.6701, 0.1106], ["F", "4e", 0.0353, 0.1534, 0.0915], ["F", "4e", 0.0725, 0.0817, 0.7714], ["F", "4e", 0.1567, 0.6154, 0.6339], ["F", "4e", 0.1586, 0.7087, 0.9455], ["F", "4e", 0.2208, 0.0916, 0.626], ["F", "4e", 0.2503, 0.244, 0.8508], ["F", "4e", 0.2915, 0.5037, 0.3887], ["F", "4e", 0.3582, 0.5324, 0.922], ["F", "4e", 0.4604, 0.1252, 0.2226]], "relaxed_in": "r²SCAN+rVV10", "starting_structure": "a measured one from the Crystallography Open Database"}, "values": {"filled_shells": {"Cd 4d": {"electrons_per_atom": 10.0, "centre_eV": -5.47, "lower_mark_eV": -6.7, "upper_mark_eV": -3.5}, "B 2p": {"electrons_per_atom": 0.8, "centre_eV": -5.45, "lower_mark_eV": -6.6, "upper_mark_eV": -3.8}, "Xe 5p": {"electrons_per_atom": 4.6, "centre_eV": -2.02, "lower_mark_eV": -5.3, "upper_mark_eV": -0.1}, "F 2p": {"electrons_per_atom": 5.6, "centre_eV": -3.09, "lower_mark_eV": -6.4, "upper_mark_eV": -1.3}}, "shares_within_0.3_eV_of_the_valence_band_top_percent": {"Xe 5p": 54, "F 2p": 45, "the rest": 1}, "shares_within_0.3_eV_of_the_conduction_band_bottom_percent": {"Xe 5p": 59, "F 2p": 32, "the rest": 9}, "shares_of_the_highest_filled_state_percent": {"Xe 5p": 54, "F 2p": 45, "the rest": 1}, "shares_of_the_lowest_empty_state_percent": {"Xe 5p": 59, "F 2p": 32, "the rest": 9}}, "ground_state": {"method": "r²SCAN+rVV10", "program": "our DFT code", "energy_above_hull_meV_per_atom": 3, "magnetic_order": "none"}, "notes_on_the_results": {"notes": ["The remaining notes are on the crystal's structure and ground state.", "The ground state's band edges weren't searched for again with spin–orbit coupling, so its gap with that may be too wide."]}, "run_times": {"this_property": ["Our DFT code, r²SCAN+rVV10 single point with density of states (56 atoms, 3×3×3 k-mesh, 252-point k-mesh for the density of states): 2.7 min on 16 vCPUs (AMD EPYC)."]}}